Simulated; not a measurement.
{"formula": "LaY6Se8", "space_group": "Fm-3m", "property": "optical response and colour of a metal", "method": {"name": "r²SCAN+rVV10", "program": "dft", "known_error": "In our tests on 21 metals, its reflectance near 633 nm missed the measured one by 4 percentage points in the median, but by 19 to 28 in copper, TiN and AuAl₂, and in an earlier test by 38 in VN."}, "notes": ["The spectrum is that of independent particles, without local fields or spin–orbit coupling. The free electrons' damping isn't calculated, but taken as 0.1 eV. The transitions between bands are smeared by 0.1 eV, and their lifetimes, which would smooth peaks and dips, are left out.", "A reflectance is a flat surface's at normal incidence, and the colour is that of its mirror reflection in daylight. They and ε are means over polarisations. The film is free-standing and has that mean ε, and the sunlight is AM1.5G. The sphere is far smaller than the wavelength, and a value for a range is a mean over photon energy. The dip is the lowest clear local minimum from 390 to 750 nm, and its place is only rough.", "r²SCAN+rVV10 misplaces the f levels of La, so the transitions from or to them are unreliable.", "The lowest plasmon is taken as the first energy at which ε₁ rises through zero with an ε₂ under 2, or under 5 if that zero is sharp. The strongest peak of energy loss can lie far higher."], "structure": {"cell": {"a": 11.492}, "sites": [["La", "4a", 0, 0, 0], ["Y", "24d", 0, 0.25, 0.25], ["Se", "8c", 0.25, 0.25, 0.25], ["Se", "24e", 0.2616, 0, 0]], "relaxed_in": "r²SCAN+rVV10", "starting_structure": "a calculated one from the Alexandria database"}, "values": {"unscreened_plasma_energy_of_free_electrons_eV": 4.14, "lowest_plasmon_eV": 2.03, "interband_onset_eV": null, "width_of_clear_window_above_plasmon_eV": 0.0, "reflectance_percent": {"450 nm": 11, "550 nm": 7, "633 nm": 27, "650 nm": 35}, "permittivity_at_633_nm": {"ε1": -0.48, "ε2": 1.6}, "dip_in_reflectance": {"wavelength_nm": 540, "reflectance_percent": 7}, "interband_ε2": {"0.5 eV": 22, "0.75 eV": 7.6, "1 eV": 3.0, "1.25 eV": 1.7, "1.5 eV": 1.1, "2 eV": 1.4, "3 eV": 2.3, "5 eV": 7.7}, "plasmonic_quality_−ε1/ε2_at_633_nm": 0.31, "colour_CIELAB": {"L*": 40, "a*": 29, "b*": -1, "C*": 29}, "sunlight_absorbed_by_an_opaque_piece_percent": 46, "daylight_through_a_10_nm_film_percent": 85, "absorption_of_a_small_sphere_in_water_um2_per_um3": {"400 to 700 nm": 16, "700 to 1350 nm": 31}, "mean_interband_ε2_from_800_to_2500_nm": 5.4}, "ground_state": {"method": "r²SCAN+rVV10", "program": "dft", "energy_above_hull_meV_per_atom": 38, "magnetic_order": "none"}, "notes_on_the_results": {"notes": ["With the transitions between bands, the lowest plasmon lies at 2.03 eV, where the mean ε₁ rises through zero and ε₂, with the free electrons' part, is 1.6.", "Up to 8 eV, the mean ε₂ of the transitions between bands has local peaks of 1.4 at 2.1 eV, 3.4 at 3.2 eV and 8.6 at 6.2 eV. It is already over 1 at 0.3 eV, the lowest energy that is looked at, so no onset is given. It is over 1 at the plasmon, so no clear window, in which it would stay under 1, opens there.", "Between 0.5 and 5 eV, a small sphere of it in water absorbs with its most prominent peak at 1.66 eV, where its cross-section for each volume is 130 μm² per μm³ and ε is −3.5 + 1.4i. The sphere's plasmon needs ε₁ near −3.5 and a small ε₂."]}, "run_times": {"this_property": ["r²SCAN+rVV10 single point with independent-particle optics (15 atoms, 6×6×6 k-mesh, 251 bands, k·p interpolation between the k-points): 2.4 min on 4 vCPUs (Intel Xeon)."]}}